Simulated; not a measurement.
{"formula": "Y2Au3Al4Sn", "space_group": "P-4m2", "property": "Mössbauer parameters", "of": {"nucleus": "119Sn"}, "method": {"name": "r²SCAN", "program": "dft", "known_error": "In our tests its isomer shifts missed 27 measured ones by 0.12 mm/s on average, and its splittings were typically a quarter off, and too large for tin(II)."}, "notes": ["The parameters are for atoms at rest. Velocities are for the γ ray of 23.87 keV. The splitting has the sign of eQVzz, for the excited level's tabulated quadrupole moment Q of −132 mb (Stone, IAEA, INDC(NDS)-0833, 2021).", "The isomer shift is against CaSnO₃ or SnO₂, from the density at the nucleus by a straight line that is fitted to the measured shifts of 27 sites. How well it ranks similar crystals hasn't been tested.", "Spin–orbit coupling is left out, which can move the gradients at and beside Au and Sn. In our tests it moved some heavy elements' by next to nothing, and Bi's in Bi₂Se₃ by over half."], "values": {"sites": {"Sn": {"isomer_shift_mm_per_s": 1.79, "quadrupole_splitting_mm_per_s": 1.16, "Vzz_1e21_V_per_m2": -13.9, "asymmetry": 0, "Vzz_axis": "along c"}}}, "structure": {"cell": {"a": 4.283, "c": 10.959}, "sites": [["Y", "2g", 0, 0.5, 0.2573], ["Au", "1a", 0, 0, 0], ["Au", "2g", 0, 0.5, 0.6299], ["Al", "1c", 0.5, 0.5, 0.5], ["Al", "1d", 0, 0, 0.5], ["Al", "2g", 0, 0.5, 0.8502], ["Sn", "1b", 0.5, 0.5, 0]], "relaxed_in": "r²SCAN", "starting_structure": "a guess, made by putting other elements into a known structure and scaling its cell"}, "ground_state": {"method": "r²SCAN", "program": "dft", "energy_above_hull_meV_per_atom": 66, "magnetic_order": "none"}, "notes_on_the_results": {"notes": ["By Löwdin's projections, Sn's valence shell holds 1.23 s and 2.92 p electrons, of which the p orbital along the axis of Vzz holds 1.03 electrons, and the two across it 0.95 each on average. These counts move charge from anions to cations, so they compare only between sites with like neighbours, and to about 0.03 electron. In our tests an imbalance of under 0.2 electron followed the gradient poorly. In a few test crystals an s electron was worth about +3.6 mm/s of shift, and a p electron −0.4."]}, "run_times": {"this_property": ["r²SCAN single point with electric field gradients, 2 runs (10 atoms): 14 s (968 k-points) and 19 s (1,960 k-points) on 16 vCPUs (AMD EPYC).", "r²SCAN single point (10 atoms, 432 k-points): 24 s on 4 vCPUs (AMD EPYC).", "Together these used 10 vCPU-minutes."]}}